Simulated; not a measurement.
{"formula": "V5W4Mn", "space_group": "P4/mmm", "property": "relaxed structure and formation energy", "method": {"name": "r²SCAN", "program": "dft", "known_error": "On magnetic metals in our tests, it missed measured formation enthalpies by 0.08 eV per atom and volumes by 2% on average. Its competing phases and elements may have used any of our builds. Put on one zero, their energies agreed within 0.13 meV per atom in nine of ten, but about one magnetic run in fifty ended in another state."}, "notes": ["A learned potential took the relaxation's first steps, and DFT finished it. No distortion of lower symmetry was looked for, except any that an order of spins or orbitals brings, so the crystal may be unstable against one.", "The values with spin–orbit coupling rest on a further run, with no atom moved and the spins started along c. All the others leave it out.", "The hull is built from a list of measured and predicted phases of these elements, in the same method. Most of those were relaxed by a learned potential and then loosely by DFT, which in a few left the potential's cell as it was.", "In our tests the cohesive energies of 22 transition metals missed by 0.4 eV per atom on average, and a compound carries its elements' errors in proportion.", "The states at the Fermi level are averaged over about 0.1 eV.", "A label such as V1 counts that element's sites, in the structure's order.", "The formation energy is relative to bcc V, bcc W and antiferromagnetic δ-Mn (lower in r²SCAN than its usual form).", "Our list of phases has no other structure of this formula, so none was compared.", "r²SCAN can give a metal moments that are too large, or that the real one lacks, and can choose the wrong order."], "values": {"formation_energy_eV_per_atom": -0.085, "energy_above_hull_meV_per_atom": 26, "cohesive_energy_eV_per_atom": 5.93, "band_gap_eV": 0.0, "states_at_fermi_level_per_eV_per_atom": 0.66, "unenhanced_sommerfeld_coefficient_mJ_per_K2_per_mol_of_atoms": 1.55, "density_g_per_cm3": 12.2, "volume_Å3_per_atom": 14.23, "magnetic_order": "ferrimagnetic", "kind_of_order_is_decided_in_this_method": true, "net_moment_μB_per_formula_unit": 0.25, "formation_energy_with_spin_orbit_eV_per_atom": -0.077, "band_gap_with_spin_orbit_eV": 0.0, "states_at_fermi_level_with_spin_orbit_per_eV_per_atom": 0.65, "dimensions_of_bonding": 3, "is_polar": false, "nearest_neighbours_Å": {"V–Mn": 2.62, "V–W": 2.64}, "neighbours": {"V1": "8 W at 2.65 Å and 6 V (4 at 3.05 and 2 at 3.08 Å)", "V2": "8 W at 2.65 Å and 6 V (4 at 3.05, 1 at 3.07 and 1 at 3.08 Å)", "V3": "4 Mn at 2.62 Å, 4 W at 2.64 Å and 6 V (1 at 2.97, 4 at 3.05 and 1 at 3.07 Å)", "W1": "8 V at 2.65 Å and 6 W (4 at 3.05 and 2 at 3.08 Å)", "W2": "8 V (4 at 2.64 and 4 at 2.65 Å), 1 Mn at 3.01 Å and 5 W (4 at 3.05 and 1 at 3.08 Å)", "Mn": "8 V at 2.62 Å, 2 W at 3.01 Å and 4 Mn at 3.05 Å"}, "lowest_mixture_of_other_formulas": [{"formula": "VW", "space_group": "Imma", "share_of_atoms": 0.8, "formation_energy_eV_per_atom": -0.083, "structure_is_from": "OQMD"}, {"formula": "VMn", "space_group": "Pm-3m", "share_of_atoms": 0.2, "formation_energy_eV_per_atom": -0.224, "structure_is_from": "the Materials Project"}], "energy_above_that_mixture_meV_per_atom": 26}, "structure": {"cell": {"a": 3.052, "c": 15.271}, "sites": [["V", "1a", 0, 0, 0], ["V", "2g", 0, 0, 0.202], ["V", "2g", 0, 0, 0.4028], ["W", "2h", 0.5, 0.5, 0.1008], ["W", "2h", 0.5, 0.5, 0.3027], ["Mn", "1d", 0.5, 0.5, 0.5]], "relaxed_in": "r²SCAN", "before_relaxation": {"source": "a calculated one from the Alexandria database", "space_group": "P4/mmm", "cell": {"a": 3.046, "c": 15.26}, "sites": [["V", "1a", 0, 0, 0], ["V", "2g", 0, 0, 0.2045], ["V", "2g", 0, 0, 0.4079], ["W", "2h", 0.5, 0.5, 0.1022], ["W", "2h", 0.5, 0.5, 0.3059], ["Mn", "1d", 0.5, 0.5, 0.5]]}}, "run_times": {"relaxation_and_ground_state": ["The learned potential PET-OMat, first guess at the structure, which DFT may not use (10 atoms): 12 s on 4 vCPUs (AMD EPYC).", "r²SCAN single point (10 atoms, 64 k-points, spin-polarised): 21 s on 4 vCPUs (AMD EPYC).", "r²SCAN single point, 2 runs (20 atoms, spin-polarised, light settings): 83 s (200 k-points) and 86 s (196 k-points) on 16 vCPUs (AMD EPYC).", "r²SCAN relaxation, 4 runs: from 10 s (10 atoms, 288 k-points, 6 steps) to 61 s (20 atoms, 392 k-points, spin-polarised, 4 steps) on 16 vCPUs (AMD EPYC), summing to 2.4 min.", "r²SCAN single point, 11 runs (10 atoms, light settings): from 18 s (400 k-points, spin-polarised) to 51 s (392 k-points, spin-polarised) on 4 vCPUs, summing to 6.9 min.", "r²SCAN single point, 7 runs (spin-polarised): from 13 s (10 atoms, 784 k-points) to 55 s (20 atoms, 200 k-points, light settings) on 16 vCPUs (AMD EPYC), summing to 3.3 min.", "r²SCAN relaxation, 2 runs (20 atoms, 144 k-points, spin-polarised): 11 min (7 steps) and 15 min (4 steps) on 16 vCPUs (AMD EPYC).", "r²SCAN relaxation, with its SCF unconverged (20 atoms, 144 k-points, spin-polarised): 3.8 min on 16 vCPUs (AMD EPYC).", "r²SCAN single point with band energies (10 atoms, 784 k-points, bands at 162 k-points, spin-polarised): 21 s on 16 vCPUs (AMD EPYC).", "r²SCAN single point with density of states (10 atoms, 162 k-points, 1,296-point k-mesh for the density of states, spin-polarised): 15 s on 16 vCPUs (AMD EPYC).", "r²SCAN+SOC single point with density of states (10 atoms, 162 k-points, 1,296-point k-mesh for the density of states): 36 s on 16 vCPUs (AMD EPYC).", "Together these used 11 vCPU-hours."]}}